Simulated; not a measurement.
{"title": "A matched pair for the selective deposition of Ru: RuO₄, with NMe₃ as the inhibitor, on Ru(0001) and on SiO₂", "precursor": "RuO₄ [ruthenium tetroxide]", "inhibitor": "NMe₃ [trimethylamine]", "co-reactant": "H₂ [hydrogen]", "series": ["Selective deposition: RuO₄ [ruthenium tetroxide], after each inhibitor, on two surfaces. The first is bare Ru(0001), and the second is amorphous SiO₂ with 4.1 OH per nm²"], "method": "Plane-wave PAW DFT, on periodic slabs. Learned potentials quenched any glass and proposed the poses and paths, and r²SCAN+rVV10 refined the lowest, so it gives the structures, bond lengths and charges. The other functionals' energies are single points on those structures, with hybrids only where the slab has a gap. A lower pose or path may exist, and only a few sorts of first reaction were searched. On a layer those were up to three sorts at what is left of the surface, and one attack on the inhibitor.", "known_errors": "Such calculations failed our test of whether they predict a measured selectivity. A kinetic rule, which we fixed beforehand, turned their energies into a call of growth on one surface, on the other, or with no selectivity. It was right for 22 of 50 published cases (44%), where always saying “no selectivity” is right for 25. Of the 25 selective cases it got 6 and had 3 backwards, and it called 9 of the other 25 selective. Where all the functionals agreed it was right for 19 of 38. On 24 further cases it got 11, as does that same guess. This tests the slabs, the energies and that rule together, and says nothing of any one energy's accuracy. The simpler comparisons of rates that are given here weren't tested themselves, and neither they nor the methods' agreement should be read as a forecast of whether or where a film grows. Each surface is one small, ideal patch, which is taken to stay as it is. A rate is that of the most reactive site that was found, however scarce, so a face with few such sites can seem as reactive as one with many. Steps, grain boundaries, dirt, later reactions, the precursor's decomposition in the gas and the growth of nuclei are left out, so a ratio of first steps' rates isn't a film's selectivity. This method's transition states missed our check against measurements: r²SCAN+rVV10 put 18 of 19, mostly of small molecules on silicon and metals, lower against the gas than experiments do, and was off by 0.38 eV on average (76% of their mean size, or 3.7 decades in a rate at 250 °C), and rev-vdW-DF2 by 0.30 eV (59%). A second check judged r²SCAN+rVV10's mean errors by pass marks that we fixed beforehand. Its measurements are mostly of small molecules, and its desorptions mostly of weakly bound ones, near 200 K. The 55 free-energy barriers to desorption from metals were 22% off, mostly too high, which passes, but is no better than guessing one value for all (rev-vdW-DF2 was 30% off, mostly too low, and misses). Without Au and Ag r²SCAN+rVV10's error is 32%, which would miss. The 31 on bare oxides and graphite were 18% off, which passes (rev-vdW-DF2 was 29% off, and misses). The 20 prefactors of desorption were 1.5 decades off, mostly too high, which only just passes, but is no better than guessing one value for all. The 16 free-energy barriers to a first reaction on metals were 26% off, mostly too low, which misses (rev-vdW-DF2 was 26% off, mostly too low, and misses). The 14 free-energy barriers to a layer's decomposition on metals were 51% off, mostly too high, which misses, and is no better than guessing one value for all (rev-vdW-DF2 was 50% off, and misses). The worst was four times too high, in a perfect layer that left its fragments no free site, and 3 more layers gave no value. The 10 chances that a precursor reacts at a collision were 4.2 decades off, too high in 8, which misses, and is no better than guessing one value for all (rev-vdW-DF2 was 4.0 decades off, too high in 8, and misses). About half of those references are our estimates from the dose that saturates a face, whereas the calculation is for its best site. The 12 chances that H₂ or CH₄ reacts at a collision with a metal were 1.6 decades off, too high in 12, which passes (rev-vdW-DF2 was 1.0 decades off, too high in 10, and passes). The 43 full layers' densities were 27% off, which misses. On metals the outcome was right for 42 of 43 molecules that react on heating, and 18 of 27 that leave whole, which misses. Another 5 of its slowest cases hadn't ended. No rate was checked for a precursor of Mo, Ru or Hf, on a native oxide, or for any precursor on a layer. The SiO₂ slab isn't in its lowest form. The values here count from the slab as it was prepared, unless they say otherwise.", "definitions": "Energies are electronic ones, in eV, with no zero-point term. A binding energy, a top and a reaction energy count from the surface and the molecule apart, and are negative where they lie lower. A reaction's top is its highest saddle, or what stands in for one, and its products may lie higher still. Its barrier is that top above the whole molecule's bound state, as it's given. No barrier was searched between that state and the gas or a path's start, so the desorption barrier is taken as the binding's size. A reaction's values are those of the site where its path was followed, and its product may lie lower at another. A table of the fastest reaction's rates takes each method's own fastest at each temperature. But on a layer each reaction's way in from the gas was followed too, and gives the top where it's the harder step. A layer's loss counts from the intact layer, with any co-reactant apart. It's that of one of the better-held molecules, so a weaker one may go sooner, and the last ones later. A method that has no value for it is given r²SCAN+rVV10's in the fates. Those and the uptakes are a freshly dosed layer's, before any co-reactant. A star marks what is bound to the surface, and ·H a molecule or ligand that has taken up a hydrogen.", "rates": {"about": "Rates are by transition-state theory, from each named method's energies on r²SCAN+rVV10's structures, with a value for each temperature. The spread is the range of the methods' logarithms. rev-vdW-DF2 and optB88-vdW are close kin, so their agreement shows little. Gases are ideal, with their translation, rigid rotation, symmetry number and spin. Calculated vibrations are r²SCAN+rVV10's harmonic ones, of the whole molecule and of the surface's light atoms that it engages. A small imaginary one counts as real, and any under 50 cm⁻¹ is raised to that. Vibrations from the clean face are r²SCAN+rVV10's harmonic ones for the same sort of state without the inhibitor, so they leave out any entropy that crowding takes. Estimated vibrations come from a rule of ours, which turns a gas's rigid motions into soft vibrations and is fitted to calculated ones, so their prefactors are only typical ones. On 919 calculated states, most of them outside that fit, it misses the free energy's thermal part by 12% on average (about 13-fold in a rate at 280 °C), and by far more with bulky ligands, so it's shifted to match a like calculated state where there is one. Every site is taken to cover 0.2 nm², to match the calculated one, to ignore its neighbours and to trap each molecule that strikes it while it's empty. Desorption follows from that by detailed balance. “At once” marks a constant over kT/h, about 10¹³ s⁻¹, where this theory fails and no spread is given. A reaction's rate is how fast an unreacted site is converted for good, if that were its only reaction. A product can fall back until its by-product leaves, or until a further step uses it up, which is assumed to take a second. Only the time that a site spends unreacted is counted, so a rate can exceed that step's. A reaction with no barrier, whose product lies below the bound molecule, is taken straight from the gas, with no wait as that molecule, so its rate is an upper limit. A layer's group that leaves as a molecule counts as lost only once it's in the gas. An H atom that splits off an arriving molecule on a metal is assumed not to return. The rate includes the wait for a molecule, so it can't exceed the collisions, and methods that all reach that limit may still differ on the barrier. Tunnelling, other conformers and a weakly bound molecule's free gliding are left out, so the spread isn't the whole error. These are single steps on an ideal face, and not rates of growth.", "celsius": [150, 250, 350], "pressures_Pa": {"precursor": 10, "inhibitor": 100, "co-reactant": 100}}, "surfaces": {"Ru(0001)": {"is": "bare Ru(0001)", "work_function_eV": {"r²SCAN+rVV10": 5.15}}, "SiO₂": {"is": "amorphous SiO₂ with 4.1 OH per nm²", "note": "This is one patch of 1.5 nm² of one glass, whose sites differ from each other and from other patches'. It has strained small rings, and hollows about 5 Å deep.", "slab's_band_edges_from_the_vacuum_eV": {"r²SCAN+rVV10": {"highest_filled": -8.15, "lowest_empty": -1.93}, "HSE06-D3(BJ)": {"highest_filled": -9.09, "lowest_empty": -1.75}}}}, "precursor_on_the_clean_surfaces": {"Ru(0001)": {"cell": "1.01 nm², 64 atoms before the gas, 3×3 k-points and 540 eV", "doubts": ["Some of these results are doubtful; see the notes after them."], "whole_molecule": {"held_by": "9 bonds between its O and the face's Ru and 1 bond between its Ru and the face's Ru", "shortest_distances_Å": {"its O to the face's Ru": 2.13, "its Ru to the face's Ru": 2.78}, "its_most_stretched_bond": "Ru–O, by 17%", "bader_charge_of_the_bound_molecule_e": -1.9, "binding_energy_eV": {"r²SCAN+rVV10": -4.76, "rev-vdW-DF2": -4.09, "optB88-vdW": -4.15, "spread": "0.67 eV (14%)"}, "vibrations": "calculated", "desorption": {"log10_prefactor_per_second_at_250_C": 16.8, "log10_rate_constant_per_second": {"r²SCAN+rVV10": [-39.2, -28.5, -21.2], "rev-vdW-DF2": [-31.1, -21.9, -15.7], "optB88-vdW": [-31.9, -22.5, -16.2], "spread": [8.1, 6.6, 5.5]}}}, "fastest_reaction_by_r²SCAN+rVV10_at_250_C": {"equation": "RuO₄ → RuO₃* + O*", "doubts": ["Some of these results are doubtful; see the notes after them."], "sort": "scission of its Ru–O bond", "lengths_at_its_top_Å": {"Ru–O, parting": 2.31}, "bader_charge_of_the_gas's_atoms_at_its_end_e": -2.4, "reaction_energy_eV": {"r²SCAN+rVV10": -5.64, "rev-vdW-DF2": -4.83, "optB88-vdW": -4.86, "spread": "0.81 eV (14%)"}, "vibrations": "calculated", "notes_on_the_results": {"doubts": ["One of its bonds parts where no saddle was located, so its saddle is that of another stage.", "Its reaction energy is that of a lower form of the product, to which no way was calculated."]}}, "notes_on_the_results": {"doubts": ["The search for poses also met a reacted state (RuO₄ → RuO₂* + O* + O*) at about -6.7 eV in r²SCAN+rVV10, below the bound molecule and every product on the surface that is given. No path to it is given, so the molecule may be held more firmly than these values and rates suggest.", "One of its paths starts from a minimum at about -5.3 eV in r²SCAN+rVV10, which lies below the bound molecule but wasn't counted as whole. A molecule that settles there is held more firmly, and may face higher barriers, than is given."]}}, "SiO₂": {"cell": "1.45 nm², 101 atoms before the gas, 1×1 k-points and 540 eV", "whole_molecule": {"held_by": "no bond or hydrogen bond, going by distances", "shortest_distances_Å": {"its Ru to the face's O": 3.24}, "bader_charge_of_the_bound_molecule_e": -0.02, "binding_energy_eV": {"r²SCAN+rVV10": -0.64, "rev-vdW-DF2": -0.49, "optB88-vdW": -0.7, "HSE06-D3(BJ)": -0.7, "ωB97M-V": -0.62, "spread": "0.21 eV (33%)"}, "vibrations": "calculated", "desorption": {"log10_prefactor_per_second_at_250_C": 15.2, "log10_rate_constant_per_second": {"r²SCAN+rVV10": [8.9, 10.1, 10.9], "rev-vdW-DF2": [10.6, 11.5, 12.1], "optB88-vdW": [8.2, 9.5, 10.4], "HSE06-D3(BJ)": [8.2, 9.6, 10.5], "ωB97M-V": [9.1, 10.3, 11.1], "spread": [2.4, 2.0, 1.7]}}}, "fastest_reaction_by_r²SCAN+rVV10_at_250_C": {"equation": "O–H* + RuO₄ → O–RuO₃(OH)*", "doubts": ["Some of these results are doubtful; see the notes after them."], "sort": "addition of the face's O–H to its oxo ligand", "lengths_at_its_top_Å": {"O–H, parting": 1.39, "H–O, forming": 1.07, "Ru–O, forming": 2.22}, "bader_charge_of_the_gas's_atoms_at_its_end_e": -0.1, "reaction_energy_eV": {"r²SCAN+rVV10": 0.51, "rev-vdW-DF2": 0.62, "optB88-vdW": 0.41, "HSE06-D3(BJ)": 0.64, "ωB97M-V": 0.67, "spread": "0.26 eV (51%)"}, "vibrations": "calculated", "log10_prefactor_per_second_at_250_C": 11.0, "notes_on_the_results": {"doubts": ["By r²SCAN+rVV10 at 250 °C its product mostly falls back, so its rate rests on the assumed further step, and would be higher if that is quicker."]}}}}, "inhibitor_on_the_clean_surfaces": {"Ru(0001)": {"cell": "1.01 nm², 64 atoms before the gas, 3×3 k-points and 510 eV", "whole_molecule": {"held_by": "1 bond between its N and the face's Ru", "shortest_distances_Å": {"its N to the face's Ru": 2.28}, "bader_charge_of_the_bound_molecule_e": 0.07, "binding_energy_eV": {"r²SCAN+rVV10": -1.54, "rev-vdW-DF2": -1.28, "optB88-vdW": -1.32, "spread": "0.26 eV (17%)"}, "vibrations": "calculated", "desorption": {"log10_prefactor_per_second_at_250_C": 17.0, "log10_rate_constant_per_second": {"r²SCAN+rVV10": [-0.3, 3.0, 5.3], "rev-vdW-DF2": [2.8, 5.5, 7.3], "optB88-vdW": [2.3, 5.1, 7.0], "spread": [3.1, 2.5, 2.0]}}}, "fastest_reaction_by_r²SCAN+rVV10_at_250_C": {"doubts": ["Some of these results are doubtful; see the notes after them."], "sort": "scission of one of its C–H bonds", "lengths_at_its_top_Å": {"C–H, parting": 1.51}, "bader_charge_of_the_gas's_atoms_at_its_end_e": -0.5, "reaction_energy_eV": {"r²SCAN+rVV10": -1.97, "rev-vdW-DF2": -1.65, "optB88-vdW": -1.53, "spread": "0.44 eV (22%)"}, "vibrations": "calculated", "log10_prefactor_per_second_at_250_C": 12.8, "notes_on_the_results": {"doubts": ["By r²SCAN+rVV10 at 250 °C its H could return within a second, so its rate holds only if that H is carried off.", "Its reaction energy is that of a lower form of the product, to which no way was calculated."]}}}}, "inhibitor_layers": {"Ru(0001)": {"form": "a layer of C₃H₈N from NMe₃, held by C–Ru and N–Ru bonds (NMe₃ → C₃H₈N* + ½ H₂)", "molecules_in_the_cell": 5, "molecules_per_nm2": 3.2, "height_Å": 4.0, "bonds_to_the_face": {"C–Ru": {"for_each_molecule": 2.0, "mean_Å": 2.27}, "N–Ru": {"for_each_molecule": 1.0, "mean_Å": 2.25}}, "share_of_the_face_hidden_from_above": 0.82, "widest_opening_from_above_Å": 2.3, "widest_opening_with_one_missing_Å": 3.9, "energy_of_adding_the_first_eV": {"r²SCAN+rVV10": -1.31, "rev-vdW-DF2": -1.11, "optB88-vdW": -1.06, "spread": "0.25 eV (19%)"}}, "SiO₂": {"no_layer": "No layer was built, since by r²SCAN+rVV10 the whole molecule leaves within a second even at 100 °C, and no reaction that was found would leave a lasting product within an hour at 1 kPa and up to 400 °C."}}, "precursor_on_a_full_layer": {"Ru(0001)": {"cell": "1.57 nm², with 160 atoms in the slab and its layer, 2×2 k-points and a cutoff of 540 eV", "not_searched": ["No further reaction was searched, since in the learned potential the precursor reacts freely with the face itself."], "whole_molecule": {"held_by": "bonding of its O to the face's Ru and bonding of its Ru to the face's Ru", "shortest_distances_Å": {"its Ru to the face's Ru": 2.56, "its O to the face's Ru": 1.91}, "height_of_its_Ru_above_the_undisturbed_layer's_highest_heavy_atom_Å": -0.8, "bader_charge_of_the_bound_molecule_e": -1.89, "binding_energy_eV": {"r²SCAN+rVV10": -4.32, "rev-vdW-DF2": -3.69, "optB88-vdW": -3.9, "spread": "0.63 eV (15%)"}, "vibrations": "estimated", "desorption": {"log10_prefactor_per_second_at_250_C": 17.7, "log10_rate_constant_per_second": {"r²SCAN+rVV10": [-33.6, -23.8, -17.1], "rev-vdW-DF2": [-26.0, -17.6, -12.0], "optB88-vdW": [-28.6, -19.7, -13.7], "spread": [7.6, 6.2, 5.1]}}}}}, "precursor_on_a_layer_with_one_molecule_missing": {"Ru(0001)": {"cell": "1.57 nm², with 148 atoms in the slab and its layer, 2×2 k-points and a cutoff of 540 eV", "not_searched": ["No further reaction was searched, since in the learned potential the precursor reacts freely with the face itself."], "whole_molecule": {"held_by": "bonding of its O to the face's Ru and bonding of its Ru to the face's Ru", "shortest_distances_Å": {"its O to the face's Ru": 1.92}, "height_of_its_Ru_above_the_undisturbed_layer's_highest_heavy_atom_Å": -0.3, "bader_charge_of_the_bound_molecule_e": -1.98, "binding_energy_eV": {"r²SCAN+rVV10": -4.82, "rev-vdW-DF2": -4.14, "optB88-vdW": -4.29, "spread": "0.68 eV (14%)"}, "vibrations": "estimated", "desorption": {"log10_prefactor_per_second_at_250_C": 17.7, "log10_rate_constant_per_second": {"r²SCAN+rVV10": [-39.5, -28.5, -21.1], "rev-vdW-DF2": [-31.4, -22.0, -15.6], "optB88-vdW": [-33.2, -23.4, -16.8], "spread": [8.1, 6.5, 5.5]}}}, "fastest_reaction_by_r²SCAN+rVV10_at_250_C": {"equation": "RuO₄ → its products* (Ru–O parted)", "doubts": ["Some of these results are doubtful; see the notes after them."], "sort": "the reaction of a pose as DFT relaxed it", "reaction_energy_eV": {"r²SCAN+rVV10": -5.61, "rev-vdW-DF2": -4.88, "optB88-vdW": -4.94, "spread": "0.73 eV (13%)"}, "vibrations": "estimated", "notes_on_the_results": {"doubts": ["No barrier was found on the path to its product, so its rate is an upper limit.", "That nothing hinders its way from the gas is the learned potential's finding alone."]}}, "other_reactions": [{"equation": "RuO₄ → RuO₃* + O*", "doubts": ["Some of these results are doubtful; see the notes after them."], "r²SCAN+rVV10": {"reaction_energy_eV": -5.48}, "notes_on_the_results": {"doubts": ["Its saddle wasn't followed down to the reactants and the products."]}}]}}, "comparison": {"about": "These are calculated steps on ideal slabs, and no forecast of whether or where a film grows, even where the methods agree. A rule that we built on such steps called 22 of 50 published cases of selective deposition rightly (44%), where always saying “no selectivity” gets 25. What follows comes from the same states as the rates above. The precursor's uptake is how often an empty site gains it for at least a second. Where the bound molecule stays that long, every collision is assumed to count, less any that a calculated saddle before that state turns back. Otherwise it's the collisions times the chance of its likeliest reaction that leaves its central atom there. It has a range where a product can fall back or carry that atom off, or where the whole molecule, if it ignored its neighbours, would fill most sites but leaves within a second, as the further step that uses that state up takes a second or no time. Where r²SCAN+rVV10 has a by-product leave within that second, its calculated exit is the further step, and gives no range. By our own criterion the inhibitor stays where a lone molecule takes the layer's form within 100 s at 100 Pa, and then can't return to the gas within a second. A form that loses an H to a metal, or an acidic one to a bare metallic nitride's N or a metal's adsorbed O (whose hop to the metal is assumed), stays instead unless it's over 0.2 eV uphill in free energy, with that H adsorbed or gone as H₂ at 0.1 Pa, and always where we lack the H's energy. The layer is then taken to be complete, unless heat removes one of its molecules, or takes one over the top of a scission on a metal (other than a β hydrogen's), within a second, which may only thin it, and the precursor then has no rate. Nor has it where a form that wouldn't last crosses such a top, or loses one of two fragments other than H, sooner than it returns to the gas. Otherwise, where no form stays the surface is taken to be clean, though a few molecules may still break there, and where only another form does, whose layer wasn't calculated, the precursor has no rate. A layer is full by our own cut-off on what a further molecule gains, and a missing molecule's site is as it was before the inhibitor came. Further bonds, cross-links and reactions of a molecule's leftover ligands are left out, and only a few sorts of loss were searched. A form that has given off a by-product is assumed not to return, though on a hydroxylated oxide it might, by taking a neighbouring OH's proton.", "the_inhibitor's_fate": {"Ru(0001)": {"note": "These leave out its decomposition, which has no calculated rate.", "r²SCAN+rVV10": ["stays unless it decomposes", "stays unless it decomposes", "stays but may not fill its layer"], "rev-vdW-DF2": ["stays but may not fill its layer", "stays but may not fill its layer", "stays but may not fill its layer"], "optB88-vdW": ["stays but may not fill its layer", "stays but may not fill its layer", "stays but may not fill its layer"]}, "SiO₂": {"r²SCAN+rVV10": ["doesn't stay", "doesn't stay", "doesn't stay"], "rev-vdW-DF2": ["doesn't stay", "doesn't stay", "doesn't stay"], "optB88-vdW": ["doesn't stay", "doesn't stay", "doesn't stay"], "HSE06-D3(BJ)": ["doesn't stay", "doesn't stay", "doesn't stay"], "ωB97M-V": ["doesn't stay", "doesn't stay", "doesn't stay"]}}, "log10_of_the_precursor's_uptake_on_Ru(0001)_over_that_on_SiO₂": {"without the inhibitor": {"r²SCAN+rVV10": ["11.3 to 23.4", "10.0 to 22.0", "9.1 to 21.1"], "rev-vdW-DF2": ["12.2 to 24.7", "10.7 to 23.1", "9.6 to 21.9"], "optB88-vdW": ["10.1 to 22.2", "9.0 to 21.1", "8.2 to 20.3"], "spread": [2.5, 2.0, 1.6]}}, "at_250_C": {"the inhibitor": "By r²SCAN+rVV10, on Ru(0001) the inhibitor stays unless it decomposes, and on SiO₂ it doesn't stay. On Ru(0001) no rate is given for the layer's loss by heat or H₂. The film's own surface is like Ru(0001), so in this model further doses of the inhibitor would fare on the film as they do there.", "without the inhibitor": "By r²SCAN+rVV10, on Ru(0001) the precursor binds by 4.8 eV and stays, and is assumed to be taken up at every collision, which is an upper limit, as any barrier on its way in is left out. On SiO₂ the precursor is taken up by reacting (O–H* + RuO₄ → O–RuO₃(OH)*), at under 10^-10 s⁻¹, or at about 10^-6 s⁻¹ if that product, which can fall back, is used up at once. Its calculated uptake is at least tenfold faster on Ru(0001) by all 3 methods."}}, "run_times": {"about": "Measured hours of all the calculations that this pair draws on, most of which other records share. A card is a GPU.", "programs": ["dft", "dft", "PET-MAD-S 1.6.0", "simple-dftd3 1.7"], "r²SCAN+rVV10": {"core_hours": 1109.77}, "rev-vdW-DF2": {"core_hours": 138.48}, "optB88-vdW": {"core_hours": 134.05}, "HSE06-D3(BJ)": {"core_hours": 0.87, "card_hours": 0.04}, "ωB97M-V": {"core_hours": 2.42, "card_hours": 0.07}, "searches, and other runs": {"core_hours": 241.14, "card_hours": 0.1}}}